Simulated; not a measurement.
{"step": "a step that breaks Al141–Cl267 and forms Al141–O268, which the search gave in place of Ga–Cl + H₂O → Ga–OH + HCl", "site": "a dangling bond on Ga, backed by three N", "place": "0.6 Å into the Al₀.₂₅Ga₀.₇₅N from interface 1, the metal face, (0001), of Al₀.₂₅Ga₀.₇₅N under SiO₂", "stack": "SiO₂ on the polar faces of Al₀.₂₅Ga₀.₇₅N", "model": "The clean cell has 266 atoms and is 11.5 × 11.5 Å in the plane. It repeats 12 Å of Al₀.₂₅Ga₀.₇₅N and 13 Å of amorphous SiO₂, with no vacuum. In the plane the Al₀.₂₅Ga₀.₇₅N has r²SCAN's lattice constant of GaN (a = 3.184 Å). About a quarter of each plane's cations are Al, at random, but its band edges are an ordered alloy's. The film is one small, fully bonded network of about 2.3 g/cm³, which stands in for the glass. Interface 1 has nine Ga–O and three Al–O bonds to the film. Interface 2 has seven N–Si and four N–Ga bonds to the film, with four Ga atoms in the film beside it. Both faces' bonding was chosen by counting electrons, to fill every bond and to offset the crystal's polarisation. The cell has one threefold Al atom and three threefold O atoms. The cell began with the bonds of a model of SiO₂ on the polar faces of GaN. That is one of 48 networks that were annealed by switching bonds under a model of springs, with six H atoms on chosen sorts of site. The learned potential PET-MAD relaxed the lowest, and r²SCAN chose among eight for a low energy, a clean gap, a small field in the channel and a usual density. The cell was aged until 47 anneals and pushes with PET-MAD proposed nothing that r²SCAN put 0.01 eV lower. r²SCAN then relaxed its atoms and its period. A real interface has many local structures, and this is only one.", "method": "Plane-wave PAW DFT in our DFT code, with waves that fade out about a cutoff of 510 eV and end at 561, the one k-point (¼, ¼, ¼) and 0.01 eV of Gaussian smearing. A model of springs sketched routes for this step, with its possible partners and the sides from which they meet. PET-MAD and another learned potential followed those, and proposed 5 routes. The meta-GGA r²SCAN took a single point at each one's top, and relaxed the ends of each, with all atoms free in a fixed lattice. It ran a climbing-image nudged elastic band of five inner images on 3 of them, and the one with about the lowest top is given, with a preference for the named bonds and for low ends. That path dipped under an end, so it was run again from the dip. The screened hybrid HSE06 then relaxed that route's ends and band again. The values in the double range-separated hybrid HISS are single points on HSE06's structures. The values in r²SCAN+rVV10 and the GGA RPBE are single points on r²SCAN's structures. The periodic images of each stage's fitted dipole are removed by this study's own model of layered dielectrics. Every functional's start, top and end were solved with a search for lower electronic states. This is one step at one site of one model, and another mechanism can be lower. The energies have no vibrations, tunnelling or temperature.", "known_errors": "Against 10 measured activation energies of H₂'s reaction with dangling bonds and of the H's loss, with zero-point terms, HSE06 was 0.35 eV off on average (16% of their size). That missed our marks, but beat predicting no change between like cases. The others' mean misses were: HISS 0.36 eV (17%), r²SCAN 0.39 eV (18%). At the Si and Ge of a channel, its barriers counted from H₂ in the gas were on average 0.33 eV too low (21%), and its energies to free an H atom 0.48 eV too high (18%). Some of the measured barriers count from H₂ dissolved in the oxide, which could move that first error by 0.1 eV (6%) either way. Those are all in Si, SiGe, SiC or SiO₂, and no other material's, passivant's or step's energy was checked. In 162 cases drawn at random, a wider search from another seed found a top over 0.1 eV lower in r²SCAN for 11, by up to 1.05 eV (65% of its barrier). In 124 cases, VASP's r²SCAN barrier on the same structures differed by 0.01 eV on average (0.9%). A site alone was relaxed once from the clean stack's structure, with no search for lower forms. ", "notes": ["The path was begun for the named step, so a more direct one between these ends can be much lower.", "In HSE06 and r²SCAN the step between the relaxed ends differs from its name, as O268–H270 is bonded at both ends and Cl267–H270 is parted at both ends.", "In r²SCAN an atom over 5 Å away moves by over 0.4 Å between the ends, so the energies may include a change in the stack itself.", "In r²SCAN another route's start, with the reactants placed otherwise, lies 1.10 eV under this one's, so the barrier from there is that much higher."], "conventions": "The reaction energy is the end's less the start's. Each is this route's own local minimum, with the reactants or the products side by side, and their lowest form can lie well under it. Atoms keep their numbers in the clean stack, but for added ones and the site's own H, which follow those, and z runs across the layers. Each near atom is given in one periodic image, so a bond may cross the cell's edge. An IAO charge is an atom's charge in our DFT code's intrinsic atomic orbitals.", "bonds_in_HSE06": {"broken": ["Al141–Cl267"], "formed": ["Al141–O268"]}, "barrier_eV": {"r²SCAN": 0.38, "RPBE": 0.45}, "reverse_barrier_eV": {"HSE06": 1.84, "HISS": 1.92, "r²SCAN": 1.86, "r²SCAN+rVV10": 1.87, "RPBE": 1.7}, "reaction_energy_eV": {"HSE06": -1.52, "HISS": -1.64, "r²SCAN": -1.49, "r²SCAN+rVV10": -1.48, "RPBE": -1.25}, "eV over the neutral passivated site alone and H₂O in the gas": {"start": {"r²SCAN": -0.05}}, "agreement_of_the_functionals": {"spread_of_the_barrier": "0.17 eV, or 53% of HSE06's barrier", "all_give_the_reaction_energy_one_sign": true}, "paths": {"HSE06": {"distance_along_it_angstrom": [0.0, 1.74, 3.5, 5.22, 7.27, 9.11, 10.6], "uncorrected_energy_eV": [0.0, 0.08, 0.01, 0.07, -0.66, -1.52], "lengths_angstrom": {"Al141–Cl267": [2.43, 2.43, 2.44, 2.46, 3.2, 3.23, 3.35], "Al141–O268": [5.34, 4.99, 5.06, 4.78, 3.74, 2.2, 1.83], "Ga149–O268": [5.83, 5.56, 5.62, 5.3, 4.41, 3.83, 3.73], "Cl267–H270": [3.13, 3.59, 4.08, 2.83, 2.65, 2.33, 2.11]}}, "r²SCAN": {"distance_along_it_angstrom": [0.0, 1.69, 3.33, 5.16, 7.16, 8.91, 10.57], "uncorrected_energy_eV": [0.0, 0.1, 0.01, 0.38, -0.4, -1.49], "lengths_angstrom": {"Al141–Cl267": [2.44, 2.44, 2.45, 2.48, 3.19, 3.24, 3.37], "Al141–O268": [5.28, 4.97, 5.07, 4.74, 3.78, 2.34, 1.83], "Ga149–O268": [5.78, 5.53, 5.63, 5.28, 4.45, 3.88, 3.74], "Cl267–H270": [3.07, 3.69, 4.07, 2.82, 2.65, 2.34, 2.11]}}}, "rates": {"about": "Estimates as (kT/h) exp(−barrier/kT), with any zero-point term above, and with no entropy or tunnelling. They are for atoms that already lie as at that end, so the supply of a reactant isn't in them. A barrier under 0.15 eV has none, nor has a path with no top between its ends, or an end that is held or that lies over a dip. The isotope ratio is from the harmonic partition functions of the modes above. An error of 0.1 eV is a factor of 18 at 125 °C, and of 6 at 400 °C.", "forward at 125 °C": {"log10_per_second": {"HSE06": 8.9, "HISS": 9.4, "r²SCAN": 8.1, "r²SCAN+rVV10": 8.0, "RPBE": 7.2}, "spread_in_decades": 2.2}, "forward at 400 °C": {"log10_per_second": {"HSE06": 10.8, "HISS": 11.1, "r²SCAN": 10.3, "r²SCAN+rVV10": 10.2, "RPBE": 9.8}, "spread_in_decades": 1.3}, "reverse at 125 °C": {"log10_per_second": {"HSE06": -10.4, "HISS": -11.4, "r²SCAN": -10.6, "r²SCAN+rVV10": -10.8, "RPBE": -8.6}, "spread_in_decades": 2.8}, "reverse at 400 °C": {"log10_per_second": {"HSE06": -0.6, "HISS": -1.2, "r²SCAN": -0.8, "r²SCAN+rVV10": -0.9, "RPBE": 0.4}, "spread_in_decades": 1.6}}, "electrons_in_HSE06": {"gap of Al₀.₂₅Ga₀.₇₅N, eV": 3.72, "start": {"iao_charges": {"Cl267": -0.14, "O268": -0.76, "Ga149": 0.9}, "localised orbitals over the valence edge of Al₀.₂₅Ga₀.₇₅N": [{"eV": -0.47, "spin": "both", "filling": 1.0, "largest_shares": {"O268": 0.43}}]}, "top": {"iao_charges": {"O268": -0.8, "H269": 0.38, "H270": 0.37, "Ga149": 0.88}, "localised orbitals over the valence edge of Al₀.₂₅Ga₀.₇₅N": [{"eV": -0.14, "spin": "both", "filling": 1.0, "largest_shares": {"O268": 0.49}}]}, "end": {"iao_charges": {"Cl267": -0.18, "O268": -0.66, "H269": 0.42, "H270": 0.41, "Ga149": 0.87}}}, "ends_in_HSE06": {"start": [{"atom": "Cl267", "bonds_angstrom": {"Al141": 2.433, "Ga149": 2.486}, "bond_angles_degrees": [74.8]}, {"atom": "O268", "bonds_angstrom": {"H270": 0.958, "H269": 0.961}, "bond_angles_degrees": [104.8]}, {"atom": "H269", "bonds_angstrom": {"O268": 0.961}}, {"atom": "H270", "bonds_angstrom": {"O268": 0.958}}, {"atom": "Ga149", "bonds_angstrom": {"N123": 1.917, "N133": 1.925, "N135": 1.94, "Cl267": 2.486}, "bond_angles_degrees": [84.5, 84.7, 112.5, 112.9, 114.5, 144.4]}], "end": [{"atom": "Cl267", "bonds_angstrom": {"Ga149": 2.416, "Ga142": 2.518}, "bond_angles_degrees": [75.9]}, {"atom": "O268", "bonds_angstrom": {"H270": 0.973, "H269": 0.989, "Al141": 1.833}, "bond_angles_degrees": [107.5, 114.2, 128.9]}, {"atom": "H269", "bonds_angstrom": {"O268": 0.989}}, {"atom": "H270", "bonds_angstrom": {"O268": 0.973}}, {"atom": "Ga149", "bonds_angstrom": {"N133": 1.935, "N123": 1.938, "N135": 1.943, "Cl267": 2.416}, "bond_angles_degrees": [79.2, 103.7, 110.7, 112.2, 113.4, 133.4]}]}, "near_atoms_in_HSE06_angstrom": {"start": {"H270": [0.36, -0.57, 0.69], "O268": [0.49, -1.2, 1.4], "H269": [-1.08, 1.97], "O260": [-1.83, -0.06], "O152": [-0.55, -1.66, -1.95], "Si201": [-1.82, -1.66, -0.97], "Cl267": [0.17, 1.24, -1.86], "Si182": [-2.87, -0.18, 1.16], "O218": [0.85, 1.18, 2.92], "O242": [-1.59, -2.86, 0.07], "O259": [2.83, 0.03], "O239": [-2.24, -0.67, 2.59], "O219": [2.96, 0.75, -0.26], "O226": [0.91, -3.77, 0.49], "Si189": [-0.66, -3.92, 0.84], "Al141": [1.42, 0.19, -3.67], "Si198": [2.4, -3.16, 0.72], "Ga149": [-1.49, 0.87, -3.68], "O154": [2.75, 2.8, -1.89], "Si197": [3.9, -0.56, -0.12], "N123": [-4.34], "H156": [2.38, -3.16, -1.93], "O258": [1.6, -1.26, 4.0], "O220": [-1.07, -3.79, 2.42], "O227": [2.63, -3.01, 2.29], "Ga142": [0.71, 3.15, -3.65], "O229": [4.72, -0.71, -1.5], "N125": [2.77, -1.08, -4.02], "N126": [2.0, 1.87, -4.25], "Ga138": [2.35, -2.95, -3.45], "N135": [-1.11, 2.72, -4.14], "N133": [-3.3, 0.37, -4.06], "Ga120": [-1.11, 2.7, -6.14], "Ga118": [-3.35, 0.38, -6.05], "N104": [-1.58, 0.91, -6.73]}, "top, those over 0.1 Å from the start": {"H270": [0.0, 0.0, 0.0], "O268": [0.94, 0.17, -0.09], "H269": [1.4, -0.63, 0.18], "Cl267": [-0.35, 1.91, -1.81], "Si182": [-2.76, -0.2, 1.28], "O259": [2.9, -1.63, 0.19], "O239": [-2.12, -0.65, 2.7], "O219": [3.49, 0.95, 0.22], "O226": [0.96, -3.56, 0.54], "Al141": [1.46, 0.16, -3.79], "Si198": [2.51, -3.11, 0.75], "Ga149": [0.97, -3.65], "O154": [2.76, 2.4, -1.86], "Si197": [4.1, 0.02], "O258": [1.64, -1.26, 3.88], "O220": [-0.96, -3.84, 2.44], "O227": [2.75, -3.05, 2.33], "Ga142": [0.56, 3.13, -3.64], "N135": [-1.22, 2.76, -4.31], "Ga120": [-1.17, 2.71, -6.23]}, "end, those over 0.1 Å from the start": {"H270": [0.81, 0.27, -1.36], "O268": [1.58, -1.83], "H269": [1.9, -0.88, -1.29], "O260": [-1.75, -0.26, 0.04], "Cl267": [-0.49, 1.91, -1.68], "Si182": [-2.76, -0.15, 1.28], "O218": [0.78, 1.14, 2.86], "O242": [-1.61, -2.81, 0.16], "O259": [2.74, 0.06], "O239": [-2.16, -0.6, 2.72], "O219": [3.36, 0.99, 0.12], "O226": [0.91, -3.53, 0.55], "Al141": [1.51, 0.08, -3.65], "Si198": [2.44, -3.02, 0.71], "O154": [2.73, 2.64, -1.86], "Si197": [4.03, -0.46, -0.02], "H156": [2.37, -3.05, -1.94], "O227": [2.74, -2.87, 2.26], "Ga142": [0.6, 3.1, -3.61], "N125": [2.83, -1.15, -4.11], "N135": [-1.18, 2.74, -4.26]}}, "other_routes_in_r²SCAN": ["Its top lies 0.00 eV over the given one's, and in it O243–H270 also forms and Cl267–H270 doesn't change as named.", "Its top lies 0.00 eV over the given one's, and in it O153–H270 also forms and Cl267–H270 doesn't change as named."], "run_times": ["r²SCAN relaxation in our DFT code (266 atoms): 43 s on 16 vCPUs (AMD EPYC).", "r²SCAN single point with a search for lower states in our DFT code, 2 runs (266 atoms): 146 to 173 s each on 16 vCPUs (AMD EPYC).", "sketches of the reaction's routes from a model of springs: 6 s on 2 vCPUs (AMD EPYC).", "searches for saddles and their ends with a learned potential, and not DFT (269 atoms): 142 s on one shared H100.", "r²SCAN single point in our DFT code, 5 runs (269 atoms): 82 to 237 s each on 16 vCPUs (AMD EPYC, Intel Xeon, Intel Xeon 6975P-C).", "r²SCAN relaxation of a reaction's end in our DFT code, 11 runs (266 to 269 atoms): 109 to 413 s each on 16 vCPUs (AMD EPYC, Intel Xeon, Intel Xeon 6975P-C).", "search of the reaction's routes with the learned potential PET-MAD (269 atoms): 1,075 s on 16 vCPUs (AMD EPYC).", "r²SCAN elastic band in our DFT code, 3 runs (269 atoms): 6,087 to 9,222 s each on 16 vCPUs (Intel Xeon).", "r²SCAN relaxation of a reaction's end in our DFT code, 2 runs (269 atoms): 10 to 14 s each on one H100.", "r²SCAN elastic band in our DFT code (269 atoms): 50 s on one H100.", "r²SCAN single point with a search for lower states in our DFT code, 3 runs (269 atoms): 13 s each on one H100.", "HSE06 relaxation in our DFT code (266 atoms): 25 s on one H100.", "HSE06 single point with a search for lower states in our DFT code (266 atoms): 35 s on one H200.", "HSE06 relaxation of a reaction's end in our DFT code, 3 runs (266 to 269 atoms): 18 to 23 s each on one H100.", "HSE06 elastic band in our DFT code (269 atoms): 93 s on one H100.", "HSE06 single point with a search for lower states in our DFT code, 4 runs (266 to 269 atoms): 39 to 41 s each on one H100.", "HISS single point with a search for lower states in our DFT code, 5 runs (266 to 269 atoms): 54 to 73 s each on one H100.", "RPBE single point with a search for lower states in our DFT code, 3 runs (269 atoms): 11 to 12 s each on one H100.", "RPBE single point with a search for lower states in our DFT code, 2 runs (266 atoms): 142 to 203 s each on 16 vCPUs (AMD EPYC, AMD EPYC 9755).", "r²SCAN+rVV10 single point with a search for lower states in our DFT code, 3 runs (269 atoms): 12 to 13 s each on one H100.", "r²SCAN+rVV10 single point with a search for lower states in our DFT code, 2 runs (266 atoms): 160 to 178 s each on 16 vCPUs (AMD EPYC)."]}